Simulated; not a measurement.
{"formula": "Fe3Rh2Ir4", "space_group": "C2/m", "property": "magnetic ground state among collinear orders", "method": {"name": "r²SCAN", "program": "dft", "known_error": "On metals of V to Ni other than oxides and halides in our tests, it told rightly whether a magnet has a net moment or is an antiferromagnet in 82 of 96, made strong magnets' net moments 14% too large on average, and gave moments to 13 of 22 that have no magnetic order. Its competing phases and elements may have used any of our builds. Put on one zero, their energies agreed within 0.13 meV per atom in nine of ten, but about one magnetic run in fifty ended in another state."}, "notes": ["The moments are spins alone, and a site's is that within a sphere whose radius is about 0.4 of its atom's shortest bond.", "A label such as Fe1 counts that element's sites, in the structure's order.", "The values with spin–orbit coupling rest on a further run, with no atom moved and the spins started along c. All the others leave it out.", "r²SCAN puts the magnetic metals Cr, Fe and Co too low in energy beside many of their compounds, so one that has been made can seem unstable, most of all where that element is among its competing phases.", "Plain r²SCAN's moments in the antiferromagnetic metals that we tested were about right where the measured ones are large, but 1 to 2 μB too high where those are about 2 μB or less. Plain r²SCAN also gives moments, small or large, to many metals that have no magnetic order."], "caution": "Some of these results are doubtful; see the notes after them.", "values": {"magnetic_order": "antiferromagnetic", "kind_of_order_is_decided_in_this_method": true, "net_moment_μB_per_formula_unit": 0.0, "site_moments_μB": {"Fe1": [3.18, -3.18], "Fe2": [3.13, -3.13], "Rh": [0.1, -0.1], "Ir1": [0.03, -0.03], "Ir2": [0.07, -0.07]}, "with_spin_orbit": {"sizes_of_spin_moments_μB": {"Fe": 3.13}}, "without_it_on_the_same_k_points": {"sizes_of_spin_moments_μB": {"Fe": 3.15}}, "list_of_orders": [{"order": "the ground state's order (spins opposed in none of the Fe2–Fe2 pairs at 2.63 Å, all at 2.74 Å and all of the Fe1–Fe2 pairs at 3.75 Å)", "energy_meV_per_magnetic_atom": -17.1}, {"order": "spins opposed in none of the Fe2–Fe2 pairs at 2.63 Å, none at 2.74 Å and all of the Fe1–Fe2 pairs at 3.75 Å", "energy_meV_per_magnetic_atom": -10.3}, {"order": "parallel spins", "energy_meV_per_magnetic_atom": 0}, {"order": "spins opposed in all of the Fe2–Fe2 pairs at 2.63 Å, none at 2.74 Å and none of the Fe1–Fe2 pairs at 3.75 Å", "energy_meV_per_magnetic_atom": 15.2}]}, "structure": {"cell": {"a": 8.472, "b": 3.795, "c": 8.002, "beta": 109.17}, "sites": [["Fe", "2a", 0, 0, 0], ["Fe", "4i", 0.3368, 0, 0.4404], ["Rh", "4i", 0.3314, 0, 0.7749], ["Ir", "4i", 0.0055, 0, 0.3378], ["Ir", "4i", 0.3353, 0, 0.112]], "relaxed_in": "r²SCAN", "starting_structure": "a calculated one from the Alexandria database"}, "ground_state": {"method": "r²SCAN", "program": "dft", "energy_above_hull_meV_per_atom": 70}, "notes_on_the_results": {"notes": ["By their coarse meshes of k-points, the list's energies can be several meV off.", "Spins are parallel out to 2.61 Å, and opposed in all of the Fe2–Fe2 pairs at 2.76 Å and in all of the Fe1–Fe2 pairs at 3.74 Å. The spins form alternating (1 0 −2) layers, 2.0 Å apart.", "This is the lowest state found from 14 collinear starts. The list's distances and energies, per Fe, are from rougher runs with fewer k-points, on the structure relaxed from parallel spins. With the two compared states relaxed and with the full k-points, this state lies 20 meV per Fe below parallel spins. The list leaves out further states, from +1.8 up."]}}